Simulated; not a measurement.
{"formula": "MgCd4Te5", "space_group": "R3m", "property": "point defect", "of": {"defect": "Cr on Mg's site"}, "method": {"name": "HSE06 supercell at one k-point, with the atoms held where r²SCAN+rVV10 left them after a search in PBEsol, and corrected for its size", "program": "VASP 6.6.1, with our DFT code for the band gap and the permittivities, and pydefect 0.10.1 for the correction", "known_error": "Twelve levels of V to Ni in five semiconductors, none an oxide or halide, lay 0.2 eV too near the valence band on average and up to 0.75."}, "notes": ["Charges from +4 to −2 were calculated, in a supercell of 70 atoms whose images lie 12.2 Å apart. There, at one mean-value k-point, away from Γ, VASP relaxed 35 defect structures with PBEsol, and then, with r²SCAN+rVV10, the best at each charge that the defect held. A relaxation stops, often at its first step in the second functional, once it is predicted to gain under 4 meV more in the first or 8 meV in the second, and that gain is counted. One that runs out of steps may have up to 50 meV left. The size correction (after Kumagai and Oba) uses a static permittivity of 9.6 to 9.8 by axis.", "Where Cr has a partly filled d or f shell, its levels are less sure, since its structures and spins come from semilocal functionals, and a hybrid too can misplace such a shell.", "Only the nearest neighbours are listed, so longer bonds may be left out.", "The remaining notes are on the crystal's structure and ground state.", "The gap in r²SCAN+rVV10 is typically 20 to 30% too narrow, by our tests.", "With spin–orbit coupling a gap in r²SCAN+rVV10 is usually too narrow, so it needn't be nearer the real one than the gap without."], "caution": "Some of these results are doubtful; see the notes after them.", "values": {"host_band_gap_eV": 1.78, "stable_charges": [1, 0, -1], "transition_levels": [{"charges": "+1/0", "above_valence_band_eV": 0.01, "below_conduction_band_eV": 1.78}, {"charges": "0/-1", "above_valence_band_eV": 1.42, "below_conduction_band_eV": 0.37}]}, "structure": {"cell": {"a": 4.601, "c": 56.287}, "sites": [["Mg", "3a", 0, 0, 0], ["Cd", "3a", 0, 0, 0.1998], ["Cd", "3a", 0, 0, 0.3991], ["Cd", "3a", 0, 0, 0.6001], ["Cd", "3a", 0, 0, 0.7995], ["Te", "3a", 0, 0, 0.1496], ["Te", "3a", 0, 0, 0.3488], ["Te", "3a", 0, 0, 0.5499], ["Te", "3a", 0, 0, 0.7493], ["Te", "3a", 0, 0, 0.9504]], "relaxed_in": "r²SCAN+rVV10", "starting_structure": "a calculated one from the Alexandria database"}, "ground_state": {"method": "r²SCAN+rVV10", "program": "our DFT code", "energy_above_hull_meV_per_atom": 1, "magnetic_order": "none"}, "notes_on_the_results": {"notes": ["VASP then ran HSE06 on three of the defect's structures and on the perfect cell, with the atoms held. Those are the states that were stable in r²SCAN or might become so, with any other spin that lay lowest in PBEsol but that neither of the two could hold, and the hybrid hasn't tested any other charge. The valence-band top is the perfect cell's highest level, moved by r²SCAN's step from its k-point to the true top, and the gap of 1.8 eV is HSE06's by our DFT code. These values leave out spin–orbit coupling, which narrows the ground state's gap by 0.26 eV.", "As the Fermi level rises through the gap, the defect's charge goes from +1 to 0, then −1. (+1/0) lies 0.01 eV above the valence-band top and 1.78 eV below the conduction-band bottom. (0/−1) lies 1.42 eV above the valence-band top and 0.37 eV below the conduction-band bottom.", "Counting from the valence-band top, the study from r²SCAN+rVV10's energies, in the same gap, has (+1/0) at 0.34 eV; (0/−1) at 1.33 eV.", "At a charge of +1, with three unpaired electrons and 85% of the atoms' spin on one Cr, it has 4 Te at 2.66 to 2.69 Å, where Mg had 4 Te at 2.79 Å. At a charge of 0, with four unpaired electrons and 95% of the atoms' spin on one Cr, it has 4 Te at 2.72 to 2.75 Å, where Mg had 4 Te at 2.79 Å. At a charge of −1, with five unpaired electrons and 95% of the atoms' spin on one Cr, it has 4 Te at 2.74 to 2.77 Å, where Mg had 4 Te at 2.79 Å.", "The level (+1/0) lies so near the valence-band top that the charge +1 may not be stable."]}, "run_times": {"this_property": ["Our DFT code, r²SCAN single point, 2 runs (10 atoms): 10 s (25 k-points) and 19 s (128 k-points) on 4 vCPUs (AMD EPYC).", "Our DFT code, r²SCAN single point with band energies, 3 runs (10 atoms): from 15 s (25 k-points, bands at 7 k-points) to 30 s (64 k-points, bands at 4 k-points) on 4 vCPUs, summing to 71 s.", "Our DFT code, HSE06 single point (10 atoms, 49 k-points): 62 s on 16 vCPUs (AMD EPYC).", "Our DFT code, r²SCAN DFPT Γ-point phonons, permittivity and Born charges with their ground state (10 atoms, 100 k-points, further k-points of its own for the field's response): 2.1 min on 16 vCPUs (AMD EPYC).", "pydefect, finite-size charge corrections, 34 runs: 2 to 3 s each on 4 vCPUs (AMD EPYC), summing to 79 s.", "Its runs, timed or not, include those on the perfect crystal, and the semilocal search for the defect's structures."]}}